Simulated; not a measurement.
{"formula": "NbRhPt4", "space_group": "Cmmm", "property": "surface energy and work function", "of": {"face": "(1 1 0)", "terminations": ["Rh, with Pt at 0.59 Å beneath it as cut", "Pt, with Pt at 0.66 Å and Nb at 1.27 Å beneath it as cut"]}, "method": {"name": "r²SCAN on a slab", "program": "dft", "known_error": "In our r²SCAN tests on four faces of Fe and Ni, work functions were 0.25 to 1.0 eV too low, and Fe's mean surface energy matched measurement; other magnets' are untested."}, "notes": ["The slab was started in the crystal's magnetic order, and no other was tried at the face.", "The surface stress is rough: in our test on one face of a metal, it went from 0.8 to 1.9 N/m with the mesh and the thickness.", "The cut breaks 24.3 Pt–Pt (2.78 to 2.93 Å), 16.2 Rh–Pt (2.73 to 2.76 Å), 8.1 Nb–Pt (2.71 Å) and 8.1 Nb–Rh (2.78 Å) bonds per nm², for the two new faces together.", "The slab's two sides differ, so its energy and stress are their means, and any pair of numbers is in the order of the terminations.", "The slab is bare and stoichiometric. A learned potential (PET-OMat) chose its cut and starting positions, from which r²SCAN relaxed it, with its middle held. A reconstruction may have been missed, and no other thickness was tried.", "The values leave out spin–orbit coupling."], "caution": "The crystal's structure or ground state is in some doubt; see the notes after the results.", "structure": {"cell": {"a": 3.908, "b": 11.898, "c": 3.942}, "sites": [["Nb", "2a", 0, 0, 0], ["Rh", "2c", 0.5, 0, 0.5], ["Pt", "4i", 0, 0.3416, 0], ["Pt", "4j", 0, 0.1638, 0.5]], "relaxed_in": "r²SCAN", "starting_structure": "a guess, made by putting other elements into another crystal's structure, and relaxing or resizing it with learned potentials", "slab": {"atoms": 18, "thickness_A": 11.1, "surface_cell": {"a": 3.94, "b": 6.26, "gamma": 90.0}}}, "values": {"mean_surface_energy_J_per_m2": 2.46, "work_function_eV": [4.83, 5.2], "mean_tensile_surface_stress_averaged_over_directions_N_per_m": 2.6, "outer_atoms_move_out_from_slab_middle_A": [{"Rh": -0.21}, {"Pt": -0.19}]}, "ground_state": {"method": "r²SCAN", "program": "dft", "energy_above_hull_meV_per_atom": 0, "magnetic_order": "ferromagnetic", "kind_of_order_is_decided_in_this_method": false}, "notes_on_the_results": {"notes": ["Another cut of this face gives 2.42 J/m².", "The remaining notes are on the crystal's structure and ground state.", "The magnetic order is undecided, since the lowest states are too close to rank with confidence. DFT often gives a metal weak moments that the real one lacks, so this one's may not be real.", "The moments vanish in a run with spin–orbit coupling, so the magnetic order that is given may exist only without it."]}, "run_times": {"this_property": ["The learned potential PET-OMat, first guess at the structure, which DFT may not use (6 atoms): 7 s on 4 vCPUs (Intel Xeon).", "The learned potential PET-OMat, screening and relaxations of candidate slabs, 3 runs (at most 96 atoms): from 28 s (1 face) to 94 s (13 faces) on 16 vCPUs, summing to 2.5 min.", "r²SCAN relaxation in a fixed cell, 7 runs (spin-polarised, cell with vacuum): from 30 s (12 atoms, 100 k-points, 5 steps) to 5.1 min (36 atoms, 30 k-points, 6 steps) on 16 vCPUs, summing to 13 min.", "r²SCAN single point, 2 runs: 94 s (6 atoms, 2,156 k-points) and 95 s (12 atoms, 196 k-points, cell with vacuum) on 4 vCPUs (Intel Xeon).", "r²SCAN single point, 12 runs: from 20 s (6 atoms, 3,332 k-points, spin-polarised) to 81 s (18 atoms, 196 k-points, spin-polarised, cell with vacuum) on 16 vCPUs, summing to 8.0 min.", "Together these used 6.5 vCPU-hours.", "These runs were for 4 cuts of its faces together."]}}